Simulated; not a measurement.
{"formula": "LiCeZrS4", "space_group": "Imma", "property": "Bader charges", "method": {"name": "r²SCAN, with Bader's analysis of the density", "program": "our DFT code", "known_error": "In our tests on over 100 crystals, our DFT code's and VASP's mean charges of an element differed by 0.01 e in the median, and by about 0.3 e at most, in perchlorates, where our DFT code's match a calculation with all the electrons."}, "notes": ["A Bader charge is not an oxidation state: in a salt it's usually smaller, and in an alloy it also counts how the atoms share the space.", "Our own script averages the atoms' charges, and gives any maximum of the density on a bond between two like atoms of a non-metal or metalloid to those atoms.", "Electrons between the atoms, as in an electride, count as an atom's unless the density has a maximum there.", "The remaining notes are on the crystal's structure and ground state.", "r²SCAN leaves the 4f electron of trivalent Ce at the Fermi level, which can make an insulator a metal. A partly filled 4f shell has several states in r²SCAN, and a calculation can end in one that is up to 0.1 eV per atom above the lowest.", "r²SCAN can give a metal moments that are too large, or that the real one lacks, and can choose the wrong order."], "caution": "The crystal's structure or ground state is in some doubt; see the notes after the results.", "structure": {"cell": {"a": 7.547, "b": 8.215, "c": 11.237}, "sites": [["Li", "4e", 0, 0.25, 0.62], ["Ce", "4a", 0, 0, 0], ["Zr", "4c", 0.25, 0.25, 0.25], ["S", "8h", 0, 0.0312, 0.2518], ["S", "8i", 0.2522, 0.25, 0.0218]], "relaxed_in": "r²SCAN", "starting_structure": "a calculated one from the Alexandria database"}, "values": {"mean_charges_e": {"Li": 0.91, "Ce": 1.9, "Zr": 2.21, "S": -1.25}, "mean_basin_volumes_Å3": {"Li": 4.4, "Ce": 20.1, "Zr": 12.7, "S": 34.0}}, "ground_state": {"method": "r²SCAN", "program": "our DFT code", "energy_above_hull_meV_per_atom": 70, "magnetic_order": "ferromagnetic", "kind_of_order_is_decided_in_this_method": false}, "notes_on_the_results": {"notes": ["The remaining notes are on the crystal's structure and ground state.", "The magnetic order is undecided, since the lowest states are too close to rank with confidence."]}, "run_times": {"this_property": ["Our DFT code, r²SCAN single point with Bader charges (14 atoms, 288 k-points, spin-polarised): 90 s on 16 vCPUs (Intel Xeon)."]}}